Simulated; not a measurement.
{"formula": "VWMo", "space_group": "Amm2", "property": "Bader charges", "method": {"name": "r²SCAN, with Bader's analysis of the density", "program": "our DFT code", "known_error": "In our tests on over 100 crystals, our DFT code's and VASP's mean charges of an element differed by 0.01 e in the median, and by about 0.3 e at most, in perchlorates, where our DFT code's match a calculation with all the electrons."}, "notes": ["Sites are numbered by element in the order of the structure's list, and are given only where an element's atoms differ by 0.05 e or more.", "A Bader charge is not an oxidation state: in a salt it's usually smaller, and in an alloy it also counts how the atoms share the space.", "Our own script averages the atoms' charges, and gives any maximum of the density on a bond between two like atoms of a non-metal or metalloid to those atoms.", "Electrons between the atoms, as in an electride, count as an atom's unless the density has a maximum there.", "The values leave out spin–orbit coupling."], "caution": "The crystal's structure or ground state is in some doubt; see the notes after the results.", "structure": {"cell": {"a": 4.398, "b": 4.375, "c": 9.291}, "sites": [["V", "2a", 0, 0, 0], ["V", "2b", 0.5, 0, 0.1647], ["W", "2a", 0, 0, 0.3316], ["W", "2a", 0, 0, 0.6654], ["Mo", "2b", 0.5, 0, 0.499], ["Mo", "2b", 0.5, 0, 0.8341]], "relaxed_in": "r²SCAN", "starting_structure": "a calculated one from the Alexandria database"}, "values": {"mean_charges_e": {"V": 0.73, "W": -0.49, "Mo": -0.24}, "charges_of_unlike_sites_e": {"Mo1": -0.27, "Mo2": -0.21}, "mean_basin_volumes_Å3": {"V": 10.7, "W": 17.8, "Mo": 16.2}}, "ground_state": {"method": "r²SCAN", "program": "our DFT code", "energy_above_hull_meV_per_atom": 10, "magnetic_order": "none"}, "notes_on_the_results": {"notes": ["The remaining notes are on the crystal's structure and ground state.", "Another structure of this formula, one from OQMD in space group I4mm, lies 10 meV per atom below the crystal."]}, "run_times": {"this_property": ["Our DFT code, r²SCAN single point with Bader charges (6 atoms, 972 k-points): 55 s on 4 vCPUs (Intel Xeon)."]}}